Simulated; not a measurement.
{"formula": "BaVS3", "space_group": "Cc", "property": "magnetic ordering temperature, exchange couplings and magnons", "method": {"name": "r²SCAN fit to collinear orders' energies, with a classical Monte Carlo", "program": "The DFT code and UppASD 6.0.2", "known_error": "On insulators in our tests, it came within a quarter of the measured ordering temperature for 8 of 17, and was mostly too high."}, "notes": ["These values belong to the calculated collinear order, which may well not be the real one, and another order would have others.", "The couplings are from the energies of collinear orders, with the relaxed crystal held. 16 runs were made, in cells of up to 20 atoms. The k-meshes have 40 to 80 points.", "The Curie–Weiss temperature is much rougher than an ordering temperature, and can have the wrong sign where couplings compete.", "A coupling's neighbours are the number of such pairs that an atom of its first site has, on average.", "With the same couplings, quantum spins S would have mean-field and Curie–Weiss temperatures (S + 1)/S times as large as these classical ones.", "The remaining notes are on the crystal's structure and ground state.", "r²SCAN can choose the wrong magnetic order, or give one to a crystal that really has none."], "caution": "Some of these results are doubtful; see the notes after them.", "structure": {"cell": {"a": 6.882, "b": 11.82, "c": 5.922, "beta": 99.84}, "sites": [["Ba", "4a", 0, 0.1703, 0], ["V", "4a", 0.0161, 0.457, 0.6855], ["S", "4a", 0.017, 0.2975, 0.5146], ["S", "4a", 0.2461, 0.4381, 0.0302], ["S", "4a", 0.2834, 0.0593, 0.4337]], "relaxed_in": "r²SCAN", "starting_structure": "a calculated one from the Open Quantum Materials Database"}, "values": {"curie_temperature_K": null, "mean_field_temperature_K": 142, "curie_weiss_temperature_K": 142, "model_keeps_the_order": null, "magnon_bandwidth_meV": null, "mean_spins_with_what_they_induce_μB": {"V": 1.0}, "chief_couplings": [{"pair": "V–V", "distance_Å": 3.13, "neighbours": 2, "J_meV": 16.6}, {"pair": "V–V", "distance_Å": 5.92, "neighbours": 2, "J_meV": 1.3}, {"pair": "V–V", "distance_Å": 6.84, "neighbours": 2, "J_meV": 0.36}, {"pair": "V–V", "distance_Å": 6.88, "neighbours": 2, "J_meV": -0.25}, {"pair": "V–V", "distance_Å": 6.93, "neighbours": 2, "J_meV": 0.29}]}, "ground_state": {"method": "r²SCAN", "program": "dft", "energy_above_hull_meV_per_atom": 6, "magnetic_order": "ferromagnetic", "kind_of_order_is_decided_in_this_method": false}, "notes_on_the_results": {"notes": ["They are fitted to E = −Σ J e·e over pairs of unit vectors, so a positive J favours parallel spins. There are 7 couplings, out to 6.9 Å, which take in those of longer bonds. Of the couplings, 2 are too small to tell from none, and taken as none. The fit misses the energies by 0.17 meV per spin, where those energies span 34 meV per spin.", "All of one atom's couplings add up to: V +36.6 meV.", "Cooled in UppASD, the model ends in a spiral or canted state, 0.06 meV per spin below this order. That gain is 0.3% of the cooled state's energy. In that state the V–V pairs at 6.84 Å that are parallel in this order have a mean cosine of +0.62, and the V–V pairs at 6.88 Å that are parallel in this order have a mean cosine of −0.22. The gain is under twice what the fit misses its own energies by, so it doesn't show which state is really lower.", "In a classical Monte Carlo (UppASD) the cooled state orders at 28 K, against 142 K in mean field. Since that state isn't the collinear order that was calculated, only the mean-field figure, which is nearly the same for both, is given as a value. Its couplings of over a twentieth of the strongest join the spins only into chains. The Monte Carlo's figure then rests on what little holds the order together, and on the shape of the sample that was simulated, so it isn't given as a value. Whether and where the real crystal orders would also depend on quantum fluctuations and on the anisotropy, which is left out.", "The remaining notes are on the crystal's structure and ground state.", "The magnetic order is undecided, since the lowest states are too close to rank with confidence.", "The gap depends on the order: in r²SCAN and on the same k-points, another state, with opposed spins and no net moment, has a gap that is 0.11 eV wider.", "Without a U, the gap in r²SCAN of a compound with moments on an open d shell can be several times too narrow."]}, "run_times": {"this_property": ["r²SCAN single point, 15 runs (spin-polarised): from 8 s to 27 s (both of those: 20 atoms, 40 k-points) on 16 vCPUs (AMD EPYC), summing to 3.9 min.", "r²SCAN single point (10 atoms, 80 k-points, spin-polarised): 24 s on 4 vCPUs (AMD EPYC).", "UppASD, classical Heisenberg Monte Carlo temperature scan with the model's ground state (2 spins and 10 couplings per cell, supercells of some thousands of spins): 19 s on 16 vCPUs (AMD EPYC).", "Together these used 70 vCPU-minutes."]}}